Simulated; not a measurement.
{"formula": "MgSe", "space_group": "R3m", "property": "surface energy and band edges", "of": {"face": "(1 0 -1 4)", "terminations": ["Se, with Mg at 0.74 Å beneath it as cut", "Mg, with Se at 0.73 Å beneath it as cut"]}, "method": {"name": "r²SCAN+rVV10 on a slab, with HSE06 for the band edges that are marked so", "program": "dft", "known_error": "In our tests on ten faces, ionisation energies were on average 0.4 eV off in HSE06 and 0.8 in r²SCAN, and up to 1.1 and 1.7 too low (MgO), and seven faces' affinities 0.3 and 0.4 eV off on average, and up to 0.9 and 1.2; the surface energy is untested."}, "notes": ["The band edges are the crystal's own, and leave out the face's states in the gap, which either side may hold.", "The cut isn't flat, but goes round some atoms.", "The cut breaks 8.4 Mg–Se (2.56 to 2.57 Å) bonds per nm², for the two new faces together.", "The slab's two sides differ, so its energy and stress are their means, and any pair of numbers is in the order of the terminations.", "The slab is bare and stoichiometric. A learned potential (PET-OMat) chose its cut and starting positions, from which r²SCAN+rVV10 relaxed it, with its middle held. A reconstruction may have been missed.", "The remaining notes are on the crystal's structure and ground state.", "The gap in r²SCAN+rVV10 is typically 20 to 30% too narrow, by our tests."], "caution": "Some of these results are doubtful; see the notes after them.", "values": {"mean_surface_energy_J_per_m2": 0.72, "ionisation_energy_eV": [6.25, 6.8], "electron_affinity_eV": [2.92, 3.47], "ionisation_energy_hse06_eV": [6.55, 7.11], "electron_affinity_hse06_eV": [2.87, 3.43], "filled_surface_states_above_valence_top_eV": 0.52, "mean_tensile_surface_stress_averaged_over_directions_N_per_m": 0.1, "outer_atoms_move_out_from_slab_middle_A": [{"Se": 0.14}, {"Mg": -0.61}]}, "structure": {"cell": {"a": 4.202, "c": 30.66}, "sites": [["Mg", "3a", 0, 0, 0], ["Mg", "3a", 0, 0, 0.2218], ["Mg", "3a", 0, 0, 0.4443], ["Se", "3a", 0, 0, 0.0838], ["Se", "3a", 0, 0, 0.3058], ["Se", "3a", 0, 0, 0.5281]], "relaxed_in": "r²SCAN+rVV10", "starting_structure": "a calculated one from the Alexandria database", "slab": {"atoms": 42, "thickness_A": 23.0, "surface_cell": {"a": 4.2, "b": 11.31, "gamma": 90.0}}}, "ground_state": {"method": "r²SCAN+rVV10", "program": "dft", "energy_above_hull_meV_per_atom": 20, "magnetic_order": "none"}, "notes_on_the_results": {"notes": ["Another cut of this face, which the learned potential puts about as low or lower, wasn't calculated to the end or failed a check.", "The remaining notes are on the crystal's structure and ground state.", "The crystal lies 20 meV per atom above another structure of this formula, a measured one (COD 9008673) in space group Fm-3m."]}, "run_times": {"this_property": ["The learned potential PET-OMat, first guess at the structure, which DFT may not use (6 atoms): 10 s on 4 vCPUs (AMD EPYC).", "The learned potential PET-OMat, screening and relaxations of candidate slabs, 4 runs (at most 128 atoms): from 62 s (1 face) to 6.9 min (14 faces) on 16 vCPUs, summing to 10 min.", "r²SCAN+rVV10 relaxation in a fixed cell, 6 runs (cell with vacuum): from 23 s (30 atoms, 8 k-points, 5 steps) to 3.0 min (72 atoms, 4 k-points, 11 steps) on 16 vCPUs (AMD EPYC), summing to 5.8 min.", "r²SCAN+rVV10 single point, 17 runs: from 16 s (30 atoms, 6 k-points, cell with vacuum) to 3.4 min (72 atoms, 42 k-points, cell with vacuum) on 16 vCPUs (AMD EPYC), summing to 15 min.", "r²SCAN+rVV10 single point, 6 runs: from 9 s (6 atoms, 72 k-points) to 34 s (30 atoms, 6 k-points, cell with vacuum) on 4 vCPUs (AMD EPYC), summing to 2.0 min.", "r²SCAN+rVV10 single point with band energies, 3 runs (cell with vacuum): from 65 s (48 atoms, 6 k-points, bands at 17 k-points) to 2.2 min (72 atoms, 6 k-points, bands at 14 k-points) on 16 vCPUs (AMD EPYC), summing to 4.4 min.", "r²SCAN+rVV10 single point with band energies, 2 runs (6 atoms, bands at 1 k-point): 6 s (49 k-points) and 6 s (50 k-points) on 4 vCPUs (AMD EPYC).", "HSE06 single point, 4 runs: from 8 s (6 atoms, 49 k-points) to 2.1 min (48 atoms, 4 k-points, cell with vacuum) on 16 vCPUs (AMD EPYC), summing to 4.2 min.", "Together these used 11 vCPU-hours.", "These runs were for 5 cuts of its faces together."]}}